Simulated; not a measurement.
{"formula": "AgCoF5", "space_group": "C2/m", "property": "electric field gradients and quadrupole couplings", "method": {"name": "r²SCAN+U (U = 2.3 eV on Co)", "program": "dft", "known_error": "In our tests on 74 crystals, none a known magnet or with a U, 83 quadrupole couplings lay typically 10% from the measured ones, but small ones can be far off, and in four salts with nearly degenerate d orbitals Fe's Mössbauer splittings were mostly 1.6 to 3 times too large."}, "notes": ["The gradients are for atoms at rest. Vzz is the tensor's principal value of largest size. A coupling is the size of eQVzz/h, for the isotope's tabulated quadrupole moment Q (Stone, IAEA, INDC(NDS)-0833, 2021). A site's number counts its element's sites in the structure's order.", "The gradients are those of the magnetic state, whose order, uneven filling of the orbitals or slight distortion can give a site a gradient or an asymmetry that the structure's symmetry forbids. Where it makes a site's atoms differ, the largest is given. An NQR line leaves out the hyperfine field of that order, which would split it.", "The remaining notes are on the crystal's structure and ground state.", "r²SCAN+U can choose the wrong magnetic order, or give one to a crystal that really has none."], "caution": "The crystal's structure or ground state is in some doubt; see the notes after the results.", "structure": {"cell": {"a": 7.273, "b": 7.869, "c": 3.855, "beta": 116.03}, "sites": [["Ag", "2a", 0, 0, 0], ["Co", "2b", 0, 0.5, 0], ["F", "2d", 0, 0.5, 0.5], ["F", "4g", 0, 0.2658, 0], ["F", "4i", 0.2029, 0, 0.75]], "relaxed_in": "r²SCAN+U (U = 2.3 eV on Co)", "starting_structure": "a calculated one from the Alexandria database"}, "values": {"sites": {"Ag": {"Vzz_1e21_V_per_m2": -15.8, "asymmetry": 0.02}, "Co": {"Vzz_1e21_V_per_m2": 19.5, "asymmetry": 0.02, "Vzz_axis": "along b (towards a neighbouring F)", "isotope": "59Co", "quadrupole_coupling_size_MHz": 198, "highest_NQR_line_MHz": 42.4}, "F1": {"Vzz_1e21_V_per_m2": 14.6, "asymmetry": 0.13}, "F2": {"Vzz_1e21_V_per_m2": 17.2, "asymmetry": 0.02}, "F3": {"Vzz_1e21_V_per_m2": 12.0, "asymmetry": 0.6}}}, "ground_state": {"method": "r²SCAN+U", "program": "dft", "energy_above_hull_meV_per_atom": 8, "magnetic_order": "antiferromagnetic"}, "notes_on_the_results": {"notes": ["By Löwdin's projections, Co's d orbitals hold 6.70 electrons, and dxy + dx²−y² − (dxz + dyz)/2 − dz² is +0.75, with z along the axis of Vzz. These counts move charge from anions to cations, so they compare only between sites with like neighbours, and to about 0.03 electron. A positive imbalance makes Vzz more positive, but uneven p orbitals, which aren't counted, often outweigh it.", "The remaining notes are on the crystal's structure and ground state.", "The crystal's relaxation began in space group Immm with 7 atoms in the primitive cell, and didn't keep that symmetry.", "The electrons with a U may settle in several states, and this is the lowest that a search found in this cell.", "The crystal has moments on Ag, which has no U, and in our tests on such compounds the gap in r²SCAN+U was typically a third of HSE06's."]}, "run_times": {"this_property": ["r²SCAN+U single point with electric field gradients (14 atoms, 243 k-points, spin-polarised): 26 s on 16 vCPUs (AMD EPYC).", "r²SCAN+U single point (14 atoms, 243 k-points, spin-polarised): 28 s on 16 vCPUs (AMD EPYC).", "Together these used 14 vCPU-minutes."]}}